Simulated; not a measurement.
{"film": "organosilicate glass (SiCOH) with CH₂ as a quarter of its bridges", "guest": "Ge", "charge": "0", "method": "Plane-wave PAW DFT in our DFT code, at Γ, in fixed periodic cells with one added atom of the guest. Many starts were proposed by a learned potential, and r²SCAN found every structure here, with a cutoff of 330 eV, coarse grids and a held total spin. Energies are single points at those structures, with a free spin and the program's search for lower electronic states, in r²SCAN, r²SCAN+rVV10 and PBEsol at 570 eV, and in HSE06 and DD-PBE0 at 510 eV. (The cutoffs are smooth, and the program's warnings quote their upper ends, 10% higher.) Another method may prefer another site, spin or path than r²SCAN's. DD-PBE0 is PBE0 with 1/ε∞ of exact exchange, here 0.44. A full shell with a wide gap was tested for a magnetic state only in r²SCAN. There is no spin–orbit coupling, and no thermal or zero-point term. A cell's highest filled and lowest empty Kohn–Sham levels are given where they lie at the guest, shifted for its images, which can put them outside the gap.", "cells": "The film is modelled by 5 periodic cells, with no surface, which were chosen from 12 for a low energy and a wide gap. Each was built from chosen groups, with no dangling bond, by Wooten, Winer and Weaire's bond switching on our own rough springs, at a chosen 1.75 g/cm³, so its chemistry is assumed, and a deposited film has more defects. The learned potential PET-MAD-S 1.6 then relaxed each, with or without a brief anneal, and kept whichever of 50 or more local disturbances lowered it, and r²SCAN+rVV10 relaxed it to zero stress. This record uses 3 of them.", "check_against_measurements": "This film and charge haven't been checked. In the method's main check, which it missed, singly charged ions' barriers in SiO₂ and As₂Se₃ were about a quarter too low. Six looser comparisons were from 56% too low to 31% too high, and four disputed or doubtful measurements were missed by factors of 2 to 9.", "known_errors": "Cells' barriers scatter by a median 21% of their mean. A missed chain leaves a barrier too high, and a missed site too low. Searched twice as hard from another seed, 11 barriers under 2.8 eV moved by a mean of 7% (37% at worst). Higher ones are usually too high: 11 moved by a mean of 12% (39% at worst), mostly downwards. The RPA, at r²SCAN's structures, differed from 113 full shells' barriers by a mean of 4%, and VASP's r²SCAN from 14 barriers by 1%. In cells four times as large, 9 barriers at charge +1 moved by a mean of 1.4%, and 3 other saddles weren't found again. Real films have rarer and deeper traps, and other defects, than a few small cells do.", "film_alone": {"atoms_in_a_cell": {"Si": 32, "C": 16, "O": 48, "H": 32}, "density_g_per_cm3": 1.85, "r²SCAN_permittivity_at_Γ_as_a_median_of_three_cells": {"static": 3.51, "optical": 2.25}, "gap_at_Γ_eV": {"r²SCAN": 5.6, "r²SCAN+rVV10": 5.43, "PBEsol": 5.04, "HSE06": 6.34, "DD-PBE0": 8.67}}, "definitions": "A cell's barrier is the highest top on the lowest chain of hops found that takes the guest from its lowest site to a site at least 10 Å away, and counts from the lowest site. The search, in r²SCAN, pulled the guest from the low sites in many directions, ran elastic bands between some of them, converged the saddles that mattered, and relaxed to both sides of each. The other methods were run only at the first site and r²SCAN's one or two highest tops, so they can miss their own highest. It's that atom's own barrier, with no field and no other defect. The charge is the whole cell's, and the barrier has no correction for its images. The film's strain energy is that of its atoms as they stand, with the guest taken away, over the untouched film. Its lasting change compares the last site with the first, each emptied and relaxed. Two of the film's atoms count as bonded up to 0.33 Å over their covalent radii's sum, unless both are Si, Ge, B or P and they share two or more N, O or C neighbours. A bond is listed as broken or made only if their distance also changes by over 0.5 Å, and a metal's contacts with metals, Si or Ge aren't listed.", "this_charge's_mean_energy_over_the_stablest_at_mid-gap_eV": {"r²SCAN": 0.0, "HSE06": 0.0}, "mean_barrier_eV": {"r²SCAN": 2.59, "r²SCAN+rVV10": 2.58, "PBEsol": 2.33, "HSE06": 2.61, "DD-PBE0": 2.77}, "methods_spread_percent_of_r²SCAN's": 17, "methods_agree_on_the_cells'_order": true, "rates": {"about": "log₁₀ of the rate a second of such a move, from each method's mean barrier, with an assumed prefactor of 10¹³ a second, no field, and the film and the charge unchanged. An error of 0.2 eV is 1.5 powers of ten at 400 °C.", "100 °C": {"r²SCAN": -22.0, "r²SCAN+rVV10": -21.8, "PBEsol": -18.5, "HSE06": -22.3, "DD-PBE0": -24.4, "r²SCAN's_slowest_and_fastest_cells": [-25.5, -20.0]}, "400 °C": {"r²SCAN": -6.4, "r²SCAN+rVV10": -6.3, "PBEsol": -4.4, "HSE06": -6.5, "DD-PBE0": -7.7, "r²SCAN's_slowest_and_fastest_cells": [-8.4, -5.3]}}, "by_cell": {"cell 1": {"search": "12 paths that a learned potential proposed, 316 pulls (20 of them drawing together atoms of the film that had lost a bond) and 16 bands met 152 sites and 50 converged saddles, in 14,439 force calls, of which the last 3,800 gained little or nothing.", "barrier_eV": {"r²SCAN": 2.45, "r²SCAN+rVV10": 2.45, "PBEsol": 2.11, "HSE06": 2.45, "DD-PBE0": 2.54}, "r²SCAN": {"lowest_site": {"film's_bonds_changed": {"broken": {"C–H": 1}}, "neighbours_Å": "H 1.59, C 2.06", "guest's_Bader_charge_e": 0.9, "cell's_moment_μB": 0, "highest_filled_level": {"over_the_film's_valence_edge_eV": 1.42, "share_on_the_guest": 0.49}, "lowest_empty_level": {"over_the_film's_valence_edge_eV": 4.78, "share_on_the_guest": 0.57}, "film's_strain_energy_eV": 4.67, "atoms_within_3.6_Å_of_the_guest_xyz": "H -0.19 1.46 0.61; C -1.71 0.11 -1.15; H -1.67 -0.77 -1.80; O -0.82 -0.45 2.41; O 0.23 1.96 -2.10; Si -1.40 1.65 -2.14; O 2.88 0.98 1.16; Si -3.33 0.12 -0.27; O -3.10 0.42 1.33; Si -2.47 -0.47 2.52; O 1.65 -0.27 3.16"}, "highest_top": {"distance_from_the_lowest_site_Å": 11.3, "film's_bonds_changed_since_then": {"broken": {"C–H": 1}, "made": {"C–H": 1}}, "neighbours_Å": "H 1.60, C 2.09, O 2.27", "guest's_Bader_charge_e": 0.88, "cell's_moment_μB": 0, "highest_filled_level": {"over_the_film's_valence_edge_eV": 2.15, "share_on_the_guest": 0.37}, "lowest_empty_level": {"over_the_film's_valence_edge_eV": 5.42, "share_on_the_guest": 0.35}, "film's_strain_energy_eV": 5.35, "atoms_within_3.6_Å_of_the_guest_xyz": "H 0.82 1.27 0.54; C 0.48 -1.17 1.66; H -2.09 0.35 -0.43; O 1.80 -1.16 -0.74; H -1.40 1.91 -0.86; H -0.14 -2.07 1.59; C -2.18 1.43 -0.27; Si 2.11 -1.32 0.92; O -0.52 -1.44 -2.31; O -1.24 0.81 2.52; Si 1.02 -1.95 -1.99; Si 0.07 -0.02 3.01; H 0.90 1.10 -2.69; Si -2.09 1.85 1.56; O 3.01 -0.03 1.35"}, "hops": [{"top_eV": 2.28, "neighbours_at_the_top_Å": "H 1.89, O 2.24", "next_site_eV": 1.91, "neighbours_there_Å": "O 2.44, O 2.45", "guest_moves_Å": 0.8, "film's_largest_move_Å": 2.6, "lesser_sites_passed": 1}, {"top_eV": 2.04, "neighbours_at_the_top_Å": "O 2.44", "next_site_eV": 1.21, "neighbours_there_Å": "O 2.23", "guest_moves_Å": 4.2, "film's_largest_move_Å": 0.4, "lesser_sites_passed": 3}, {"top_eV": 2.42, "neighbours_at_the_top_Å": "H 1.74, O 2.27", "next_site_eV": 0.03, "neighbours_there_Å": "H 1.59, C 2.06, O 2.34", "guest_moves_Å": 3.0, "film's_largest_move_Å": 1.7, "lesser_sites_passed": 2}, {"top_eV": 0.88, "neighbours_at_the_top_Å": "H 1.58, C 2.00", "next_site_eV": 0.13, "neighbours_there_Å": "H 1.59, C 2.07, O 2.39", "guest_moves_Å": 0.4, "film's_largest_move_Å": 2.7}, {"top_eV": 1.58, "neighbours_at_the_top_Å": "O 2.29", "next_site_eV": 0.27, "neighbours_there_Å": "H 1.58, C 2.02", "guest_moves_Å": 2.8, "film's_largest_move_Å": 1.9, "lesser_sites_passed": 6}, {"top_eV": 2.45, "neighbours_at_the_top_Å": "H 1.60, C 2.09, O 2.27", "next_site_eV": 1.62, "neighbours_there_Å": "H 1.58, C 2.17", "guest_moves_Å": 4.1, "film's_largest_move_Å": 4.4}], "film's_bonds_changed_at_the_end": {"broken": {"C–H": 1}, "made": {"C–H": 1}}, "lasting_change_in_the_film_eV": 0.0}}, "cell 2": {"search": "12 paths that a learned potential proposed, 442 pulls (45 of them drawing together atoms of the film that had lost a bond) and 15 bands met 208 sites and 70 converged saddles, in 22,251 force calls, of which the last 7,471 gained little or nothing.", "barrier_eV": {"r²SCAN": 2.85, "r²SCAN+rVV10": 2.85, "PBEsol": 2.68, "HSE06": 2.88, "DD-PBE0": 3.14}, "r²SCAN": {"lowest_site": {"film's_bonds_changed": {"broken": {"C–H": 2}}, "neighbours_Å": "H 1.52, H 1.53, C 1.97, C 2.01", "guest's_Bader_charge_e": 1.47, "cell's_moment_μB": 0, "film's_strain_energy_eV": 9.51, "atoms_within_3.6_Å_of_the_guest_xyz": "H 0.91 0.37 -1.16; H 0.74 0.19 1.32; C -1.35 1.43 -0.17; C -0.33 -1.98 -0.12; H -0.66 2.28 -0.13; H -0.24 -2.29 0.93; H -0.82 -0.65 -2.47; O 2.40 -1.58 -0.54; Si 1.20 -2.60 -0.93; O -2.28 0.23 2.17; Si -1.99 1.52 -1.93; Si -2.47 1.62 1.29; C -1.28 0.15 -3.04; Si -1.87 -2.84 -0.73"}, "highest_top": {"distance_from_the_lowest_site_Å": 11.1, "film's_bonds_changed_since_then": {"made": {"C–H": 2}}, "neighbours_Å": "H 1.69", "guest's_Bader_charge_e": 0.28, "cell's_moment_μB": 0.0, "guest's_Hirshfeld_moment_μB": 0.06, "highest_filled_level": {"over_the_film's_valence_edge_eV": 2.83, "share_on_the_guest": 0.47}, "lowest_empty_level": {"over_the_film's_valence_edge_eV": 4.18, "share_on_the_guest": 0.52}, "film's_strain_energy_eV": 1.15, "atoms_within_3.6_Å_of_the_guest_xyz": "H 1.52 0.57 0.48; H -0.95 1.20 1.66; C 1.81 -0.44 1.39; H 1.82 -1.49 1.09; C -0.83 0.80 2.69; Si 0.66 -0.36 2.86; O -2.97 0.75 -0.66; O -1.27 1.69 -2.47"}, "hops": [{"top_eV": 2.42, "neighbours_at_the_top_Å": "H 1.52, H 1.54, C 1.96", "next_site_eV": 0.95, "neighbours_there_Å": "H 1.57, C 2.04", "guest_moves_Å": 1.1, "film's_largest_move_Å": 2.4}, {"top_eV": 2.75, "top_is": "the highest point of a pull or a band, as no saddle converged", "neighbours_at_the_top_Å": "H 1.67, C 2.08", "next_site_eV": 0.95, "neighbours_there_Å": "H 1.56, C 2.04, O 2.39", "guest_moves_Å": 0.5, "film's_largest_move_Å": 2.0}, {"top_eV": 2.76, "neighbours_at_the_top_Å": "H 1.71", "next_site_eV": 2.44, "neighbours_there_Å": "O 2.26", "guest_moves_Å": 1.6, "film's_largest_move_Å": 1.3}, {"top_eV": 2.05, "neighbours_at_the_top_Å": "O 2.29", "next_site_eV": 2.53, "neighbours_there_Å": "O 2.18, O 2.33, Si 2.45", "guest_moves_Å": 5.3, "film's_largest_move_Å": 0.8, "lesser_sites_passed": 3}, {"top_eV": 2.74, "neighbours_at_the_top_Å": "O 2.36", "next_site_eV": 2.43, "neighbours_there_Å": "O 2.07, Si 2.47", "guest_moves_Å": 3.8, "film's_largest_move_Å": 0.9, "lesser_sites_passed": 1}, {"top_eV": 2.85, "neighbours_at_the_top_Å": "H 1.69", "next_site_eV": 0.24, "neighbours_there_Å": "H 1.60, C 2.06, O 2.27", "guest_moves_Å": 6.5, "film's_largest_move_Å": 2.4, "lesser_sites_passed": 5}], "film's_bonds_changed_at_the_end": {"broken": {"C–H": 1}, "made": {"C–H": 2}}, "lasting_change_in_the_film_eV": 0.0}}, "cell 3": {"search": "7 paths that a learned potential proposed, 168 pulls (5 of them drawing together atoms of the film that had lost a bond) and 23 bands met 110 sites and 29 converged saddles, in 9,156 force calls, of which the last 3,885 gained little or nothing.", "barrier_eV": {"r²SCAN": 2.47, "r²SCAN+rVV10": 2.43, "PBEsol": 2.2, "HSE06": 2.51, "DD-PBE0": 2.64}, "r²SCAN": {"lowest_site": {"film's_bonds_changed": {"broken": {"C–H": 1}}, "neighbours_Å": "H 1.59, C 2.04, O 2.37", "guest's_Bader_charge_e": 0.86, "cell's_moment_μB": 0, "highest_filled_level": {"over_the_film's_valence_edge_eV": 1.33, "share_on_the_guest": 0.49}, "lowest_empty_level": {"over_the_film's_valence_edge_eV": 4.77, "share_on_the_guest": 0.48}, "film's_strain_energy_eV": 4.73, "atoms_within_3.6_Å_of_the_guest_xyz": "H -0.08 -0.38 1.54; C 1.02 1.74 0.32; O 2.27 -0.65 0.16; H 1.00 2.34 -0.60; H -1.51 2.27 -0.55; H 1.48 -1.47 -1.91; Si 2.66 0.95 0.57; H -2.66 1.52 0.56; Si 0.65 2.77 1.78; C -2.47 2.42 -0.03; H 0.15 -2.21 -2.79; O 0.32 1.82 3.06"}, "highest_top": {"distance_from_the_lowest_site_Å": 4.6, "film's_bonds_changed_since_then": {"made": {"C–H": 1}}, "neighbours_Å": "H 1.72, O 2.34", "guest's_Bader_charge_e": 0.29, "cell's_moment_μB": 0, "highest_filled_level": {"over_the_film's_valence_edge_eV": 3.09, "share_on_the_guest": 0.47}, "lowest_empty_level": {"over_the_film's_valence_edge_eV": 4.52, "share_on_the_guest": 0.52}, "film's_strain_energy_eV": 1.07, "atoms_within_3.6_Å_of_the_guest_xyz": "H -0.77 -1.23 0.92; O -1.97 -0.15 -1.26; C -0.82 -2.27 0.05; H 2.09 1.24 0.34; H 0.13 -2.78 -0.12; Si -1.56 -1.75 -1.55; H -2.79 0.10 0.87; H 2.41 -1.42 -1.45; O -1.83 2.48 -1.14; Si -2.56 1.26 -1.90; C 3.16 1.35 0.14; O -0.65 -1.88 -2.88"}, "hops": [{"top_eV": 2.02, "neighbours_at_the_top_Å": "H 1.71", "next_site_eV": 0.11, "neighbours_there_Å": "H 1.59, C 1.97", "guest_moves_Å": 3.3, "film's_largest_move_Å": 2.1, "lesser_sites_passed": 5}, {"top_eV": 2.47, "neighbours_at_the_top_Å": "H 1.72, O 2.34", "next_site_eV": 0.37, "neighbours_there_Å": "H 1.59, C 2.01", "guest_moves_Å": 2.5, "film's_largest_move_Å": 1.7, "lesser_sites_passed": 5}, {"top_eV": 1.88, "neighbours_at_the_top_Å": "H 1.53, H 1.54, C 1.98", "next_site_eV": 0.11, "neighbours_there_Å": "H 1.52, H 1.52, C 1.99, C 2.02", "guest_moves_Å": 1.2, "film's_largest_move_Å": 2.2}, {"top_eV": 2.44, "neighbours_at_the_top_Å": "H 1.55, H 1.75, C 2.02, C 2.05", "next_site_eV": 1.32, "neighbours_there_Å": "C 2.06, C 2.07", "guest_moves_Å": 0.5, "film's_largest_move_Å": 5.0}, {"top_eV": 1.98, "neighbours_at_the_top_Å": "H 1.78, H 1.80, C 2.09", "next_site_eV": 0.36, "neighbours_there_Å": "H 1.58, C 2.05", "guest_moves_Å": 1.5, "film's_largest_move_Å": 3.5}, {"top_eV": 2.42, "neighbours_at_the_top_Å": "H 1.72", "next_site_eV": 1.72, "neighbours_there_Å": "O 2.44", "guest_moves_Å": 5.8, "film's_largest_move_Å": 1.8, "lesser_sites_passed": 5}], "film's_bonds_changed_at_the_end": {"made": {"C–H": 1}}, "lasting_change_in_the_film_eV": 0.0}}}, "run_times": ["further relaxations at one charge, in r²SCAN at the searches' cutoff, in our DFT code, 3 runs (129 atoms): 1,533 to 3,598 s each on 8 vCPUs (AMD EPYC 9755, Intel Xeon).", "a stretch of the search for hops, in r²SCAN at the searches' cutoff, in our DFT code, 14 runs (129 atoms): 116 to 8,242 s each on 16 vCPUs (AMD EPYC, AMD EPYC 9755, Intel Xeon, Intel Xeon Platinum 8375C).", "searches for saddles and their ends with a learned potential, and not DFT, 6 runs (129 atoms): 518 to 751 s each on one shared H100.", "saddles from proposed paths, in r²SCAN at the searches' cutoff, in our DFT code, 3 runs (129 atoms): 2,789 to 8,344 s each on 8 vCPUs (AMD EPYC, Intel Xeon).", "single points in r²SCAN, with the search for lower states, in our DFT code, 9 runs (128 to 129 atoms): 427 to 2,601 s each on 8 vCPUs (AMD EPYC, AMD EPYC 9755, Intel Xeon).", "single points in r²SCAN, then r²SCAN+rVV10, then PBEsol, with the search for lower states, in our DFT code, 9 runs (129 atoms): 133 to 513 s each on 8 vCPUs (AMD EPYC, AMD EPYC 9755, Intel Xeon).", "single points in HSE06, then DD-PBE0, with the search for lower states, in our DFT code, 9 runs (129 atoms): 30 to 60 s each on one H100.", "relaxations of the film with the guest taken out, in r²SCAN at the searches' cutoff, in our DFT code, 3 runs (128 atoms): 184 to 857 s each on 4 vCPUs (AMD EPYC 9755, Intel Xeon)."]}